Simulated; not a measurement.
{"formula": "Ba5TiN4F2", "space_group": "Amm2", "property": "Bader charges", "method": {"name": "r²SCAN, with Bader's analysis of the density", "program": "our DFT code", "known_error": "In our tests on over 100 crystals, our DFT code's and VASP's mean charges of an element differed by 0.01 e in the median, and by about 0.3 e at most, in perchlorates, where our DFT code's match a calculation with all the electrons."}, "notes": ["A Bader charge is not an oxidation state: in a salt it's usually smaller, and in an alloy it also counts how the atoms share the space.", "Our own script averages the atoms' charges, and gives any maximum of the density on a bond between two like atoms of a non-metal or metalloid to those atoms."], "structure": {"cell": {"a": 7.783, "b": 10.2, "c": 6.37}, "sites": [["Ba", "2a", 0, 0, 0], ["Ba", "8f", 0.2824, 0.1815, 0.4902], ["Ti", "2b", 0.5, 0, 0.011], ["N", "4c", 0.2924, 0, 0.1878], ["N", "4e", 0.5, 0.1548, 0.8295], ["F", "4d", 0, 0.2187, 0.7577]], "relaxed_in": "r²SCAN", "starting_structure": "a calculated one from the Alexandria database"}, "values": {"mean_charges_e": {"Ba": 1.37, "Ti": 1.96, "N": -1.77, "F": -0.88}, "mean_basin_volumes_Å3": {"Ba": 26.6, "Ti": 9.2, "N": 19.7, "F": 15.8}}, "ground_state": {"method": "r²SCAN", "program": "our DFT code", "energy_above_hull_meV_per_atom": 83, "magnetic_order": "none"}, "notes_on_the_results": {"notes": ["The remaining notes are on the crystal's structure and ground state.", "At its size, the gap in r²SCAN is typically 20 to 40% too narrow, by our tests, and can be under half the real one."]}, "run_times": {"this_property": ["Our DFT code, r²SCAN single point with Bader charges (12 atoms, 144 k-points): 26 s on 4 vCPUs (AMD EPYC)."]}}